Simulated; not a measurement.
{"material": "amorphous W₅₀B₄₀Ir₁₀", "nominal_atomic_percent": {"B": 40.0, "Ir": 10.0, "W": 50.0}, "how_its_cells_were_made": "The learned potential PET-MAD-S 1.6 cooled 6 melts of about 100 atoms (starting temperature 4400 to 4500 K) at 120 K/ps, with its pressure corrected to DFT's, to 45% of their starting temperature, and then to 300 K in a few ps. VASP, in r²SCAN at one k-point, without spin, then relaxed each glass's atoms and volume at 0 K. So fast a quench leaves more disorder than a real glass has, and the composition may really crystallise or unmix.", "cells": 5, "density": {"method": "The volume that VASP's r²SCAN gave after the learned potential's quench.", "known_error": "Against 31 measured amorphous metals it was 3% high on average, and its root-mean-square error in a change was 9%.", "g_per_cm3": 15.9}, "resistivity": {"method": "Calculated by the Kubo–Greenwood formula, in r²SCAN without spin, by our plane-wave PAW DFT code, at 500 eV on a shifted 3×3×3 mesh. The formula's delta function is broadened to a half-width of 0.1 eV at 1/e of its height. The cells' conductivities are averaged over the axes and then over the cells. The structure is VASP's relaxed one, with no thermal motion, so the temperature enters only by the Fermi function. Spin–orbit coupling, localisation beyond the cell, and a real sample's impurities, voids and surfaces are left out.", "known_error": "It narrowly missed our bar on 93 measured amorphous metals with under 40% of Mn, Fe and Co. It was about 10% low on average, and the root-mean-square error of the logarithm was 26% (32% among films), against 53% for one constant. By a split made afterwards, the 71 that are based on transition metals give 21% against 28%, with 83% of clearly different pairs in the right order, where our bar is 85%. All ten that measure over 300 µΩ cm came out at 0.4 to 0.7 of that. Only one of the 93 held nitrogen, and none was a boride or phosphide of an early transition metal.", "numerical_tests": "In tests on other cells, a 4×4×4 mesh moved seven resistivities by −2 to +7%. In PBEsol, 200 atoms moved three glasses' by about 1%, and raised a better conductor's by 19%. Our own sum on VASP's matrix elements agreed within 3% in three cells, in r²SCAN and PBEsol.", "cautions": ["Some of these results are doubtful; see the notes after them."], "at_300_k_microohm_cm": 184.0, "its_standard_error_over_the_cells": 3.0, "by_cell_microohm_cm": {"1": 189.0, "2": 189.0, "3": 180.0, "4": 188.0, "5": 176.0}, "at_other_broadenings_microohm_cm": {"0.05 eV": 195.0, "0.2 eV": 173.0, "0.4 eV": 164.0}, "notes_on_the_results": {"cautions": ["In cells 1, 3 and 4, the program found no broadening at which the conductivity is level at 300 K.", "Among the checked alloys that were calculated at 100 to 200 µΩ cm, one constant did as well as this method (22%), so a small difference from another such alloy may not be real."]}}, "thermal_conductivity": {"method": "The electrons' part is from the same Kubo–Greenwood sums, in r²SCAN without spin, by our plane-wave PAW DFT code. The vibrations' part is by the harmonic theory of Allen and Feldman, in r²SCAN without spin, by our plane-wave PAW DFT code. That relaxed the atoms of cells 1 and 2 again, and found the force constants by perturbation theory, at 500 eV and Γ with the levels smeared by 0.2 eV. They were interpolated to 4×4×4 wavevectors, and the theory's delta function was given a standard deviation of 0.61 meV. The structure is frozen at every temperature. Anharmonicity and the long free paths of sound waves are left out.", "known_error": "It failed our check on 17 totals from laboratories, with a root-mean-square error of the logarithm of 44%, against 42% for a guess from one resistivity for all. Without one paper's three Fe–Sn films, whose values are indirect, those are 27 and 39%. By a split made afterwards, the seven non-magnetic ones, all bulk glasses of Zr or Pd, give 9 and 15%, but are too few to judge by. The electrons' part has the resistivity's error. In five non-magnetic glasses the vibrations' part was 0.4 to 0.8 of what the measured total leaves after the Wiedemann–Franz law. Only room temperature was compared.", "total_at_300_k_w_per_m_k": 4.58, "electrons_part_at_300_k_w_per_m_k": 4.05, "their_lorenz_number_v2_per_k2": 2.49e-08, "vibrations_part_at_300_k_w_per_m_k": 0.53, "total_by_temperature_w_per_m_k": {"100 K": 1.74, "150 K": 2.47, "200 K": 3.17, "250 K": 3.87, "300 K": 4.58, "400 K": 6.02, "500 K": 7.48, "600 K": 8.96}}, "thermopower": {"method": "The same Kubo–Greenwood sums, in r²SCAN without spin, by our plane-wave PAW DFT code.", "known_error": "It isn't converged in the mesh or the broadening, and halving or doubling that flipped its sign in about a third of 270 alloys. In three papers' nine glasses, eight of them based on Ca or Ga, its sign was right, and its root-mean-square error was 4 µV/K, against 6 for guessing zero. It didn't follow their changes with composition.", "at_300_k_microvolt_per_k": 2.4, "its_standard_error_over_the_cells": 2.0, "at_other_broadenings_microvolt_per_k": {"0.05 eV": 1.3, "0.2 eV": -0.8}}, "density_of_states": {"method": "Our sums over the same levels, in r²SCAN without spin, by our plane-wave PAW DFT code, each broadened by exp(−x²/s²) with s = 0.15 eV, and counting both spins.", "known_error": "It wasn't checked against measurements. A measured Sommerfeld coefficient is larger than the bare one, by the electrons' coupling to vibrations and spins.", "at_the_fermi_level_per_ev_and_atom": 0.41, "bare_sommerfeld_coefficient_mj_per_k2_and_mole_of_atoms": 0.98, "by_depth_below_the_fermi_level_per_ev_and_atom": {"0.5 eV": 0.44, "1 eV": 0.48, "1.5 eV": 0.55, "2 eV": 0.6, "2.5 eV": 0.67, "3 eV": 0.71, "3.5 eV": 0.73, "4 eV": 0.74, "4.5 eV": 0.72, "5 eV": 0.68, "5.5 eV": 0.61, "6 eV": 0.47, "6.5 eV": 0.4, "7 eV": 0.34, "7.5 eV": 0.27, "8 eV": 0.21}}, "thermodynamics": {"method": "Our harmonic sums over the modes of cells 1 and 2, in r²SCAN without spin, by our plane-wave PAW DFT code, at constant volume and with no part for electrons or spins.", "known_error": "They weren't checked against measurements. They leave out anharmonicity, expansion, the glass transition and the configurational entropy.", "heat_capacity_j_per_g_k": {"100 K": 0.098, "150 K": 0.127, "200 K": 0.148, "250 K": 0.163, "300 K": 0.174, "400 K": 0.189, "500 K": 0.197, "600 K": 0.202}, "vibrational_entropy_at_300_k_j_per_k_and_mole_of_atoms": 25.7, "zero_point_energy_mev_per_atom": 56.7}, "notes_on_the_results": {"remarks": ["One melt gave no relaxation. The relaxation stalled."]}, "run_times": ["r²SCAN ground state and Kubo–Greenwood sums in our DFT code, 5 runs (100 atoms): 121 to 155 s each on 16 vCPUs (AMD EPYC).", "r²SCAN relaxation, perturbation theory and Allen–Feldman sums in our DFT code, 2 runs (100 atoms): 502 to 507 s each on 16 vCPUs (AMD EPYC)."]}